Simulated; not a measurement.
{"formula": "YAg3Ga", "space_group": "Pmmn", "property": "orbital make-up of the electronic states", "method": {"name": "r²SCAN, with Löwdin's projections of the states", "program": "our DFT code", "known_error": "In our tests on 61 crystals, our DFT code and VASP agreed within 0.05 eV on a centre and 1 point on a share nine times in ten, but another choice of orbitals often changes a share by 10 to 60% of itself, and typically moves a centre by 0.1 eV, or by 0.3 for an early metal's d and 0.7 for a metal's p."}, "notes": ["Our DFT code projects the states on free atoms' orbitals, made orthogonal by Löwdin's method, and our own script averages over energy, so counts and shares are approximate.", "A shell's centre is the mean energy of the middle 80% of its filled states, over all its element's atoms, and its marks are the means around their 10% and 90% points. Its count includes its share of the bonds, so a formally empty shell has one too.", "Energies are from the Fermi level, and states are counted down to −12 eV, or −17 for Y 4d, Ga 4s and Ga 4p. A shell may have gaps between its marks, so its centre is a mean and needn't be a level. Weight in a distant band can pull a mark far out, and the centre too.", "Densities of states are of both spins, and are converged to about 5%, except beside narrow peaks and in dips. Those at the Fermi level are averaged over about 0.1 eV, so beside a steep edge they take in its tail.", "The rest of the states lies in shells that aren't named, such as most elements' outer s, or in no orbital, as between the atoms. Most metals' empty p shells aren't projected on, so their neighbours' counts and shares take in part of that weight.", "The d shell of Y is wide enough to take in part of the neighbours' states, so its weight in the filled states and at the Fermi level can be too high."], "structure": {"origin_choice": 2, "cell": {"a": 4.772, "b": 6.481, "c": 6.336}, "sites": [["Y", "2a", 0.25, 0.25, 0.2458], ["Ag", "2b", 0.25, 0.75, 0.0525], ["Ag", "4e", 0.25, 0.0445, 0.7313], ["Ga", "2b", 0.25, 0.75, 0.4439]], "relaxed_in": "r²SCAN", "starting_structure": "a calculated one from the Alexandria database"}, "values": {"filled_shells": {"Y 4d": {"electrons_per_atom": 2.2, "centre_eV": -2.37, "lower_mark_eV": -6.3, "upper_mark_eV": -0.3}, "Ag 4d": {"electrons_per_atom": 9.8, "centre_eV": -5.15, "lower_mark_eV": -6.1, "upper_mark_eV": -4.1}, "Ga 4s": {"electrons_per_atom": 1.4, "centre_eV": -6.62, "lower_mark_eV": -8.4, "upper_mark_eV": -1.9}, "Ga 4p": {"electrons_per_atom": 2.7, "centre_eV": -2.74, "lower_mark_eV": -6.0, "upper_mark_eV": -0.4}}, "states_at_the_fermi_level_per_eV_per_atom": 0.37, "mean_states_per_eV_per_atom_in_ranges_from_the_fermi_level": {"−1.5 to 0 eV": 0.41, "−0.3 to 0 eV": 0.43, "0 to 0.3 eV": 0.38, "0 to 1.5 eV": 0.34}, "shares_at_the_fermi_level_percent": {"Y 4d": 44, "Ga 4p": 26, "Ag 4d": 8, "Ga 4s": 2, "the rest": 19}, "states_at_the_fermi_level_per_eV_per_atom_of_its_element": {"Y 4d": 0.82, "Ag 4d": 0.051, "Ga 4s": 0.043, "Ga 4p": 0.49}}, "ground_state": {"method": "r²SCAN", "program": "our DFT code", "energy_above_hull_meV_per_atom": 99, "magnetic_order": "none"}, "notes_on_the_results": {"notes": ["Within 1.5 eV of the Fermi level the density of states, per eV and atom and averaged over about 0.1 eV, is highest (0.49) at −0.35 eV. Within 1.5 eV of the Fermi level it is lowest (0.29) at +1.20 eV."]}, "run_times": {"this_property": ["Our DFT code, r²SCAN single point with density of states (10 atoms, 288 k-points, 1,540-point k-mesh for the density of states): 39 s on 16 vCPUs (Intel Xeon)."]}}